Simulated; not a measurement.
{"formula": "BaTiO3", "space_group": "P4mm", "property": "point defect", "of": {"defect": "F on O's site", "site": ["O", "1b", 0.5, 0.5, 0.0391]}, "method": {"name": "r²SCAN supercell at one k-point, searched from several starting structures in PBEsol, corrected for its size, and set against HSE06's band edges, with the energies of the states that are stable or nearly so from a larger supercell of 130 atoms", "program": "VASP 6.6.1, with our DFT code for the band edges and the permittivity, and pydefect 0.10.1 for the correction", "known_error": "Twenty donors' levels were 0.15 eV from measured ones on average, but the seven deeper than 0.1 eV were 0.4 off and the worst 1.4; formation energies were 0.5 eV off for Schottky and Frenkel pairs, nearly all in halides, and a like calculation of neutral oxygen vacancies was 0.8 eV off; those tests had no larger supercell."}, "notes": ["Only the nearest neighbours are listed, so longer bonds may be left out. An element's sites are numbered in the order in which the structure lists them. In such a compound of Ti, HSE06's gap may be too wide as well as too narrow, and the levels' depths err with it. The edges' error also passes into the formation energies of charged states, and of those with a shallow or localised carrier.", "The remaining notes are on the crystal's structure and ground state.", "The gap in r²SCAN is typically 20 to 30% too narrow, by our tests."], "caution": "Some of these results are doubtful; see the notes after them.", "structure": {"cell": {"a": 3.972, "c": 4.113}, "sites": [["Ba", "1a", 0, 0, 0], ["Ti", "1b", 0.5, 0.5, 0.4819], ["O", "1b", 0.5, 0.5, 0.0391], ["O", "2c", 0.5, 0, 0.5222]], "relaxed_in": "r²SCAN", "starting_structure": "a measured one from the Crystallography Open Database"}, "values": {"host_band_gap_eV": 3.31, "stable_charges": [1, 0], "further_charges_may_be_stable": true, "transition_levels": [{"charges": "+1/0", "above_valence_band_eV": 3.31, "below_conduction_band_eV": 0.0, "kind": "shallow donor"}], "formation_energy_with_fermi_level_at_valence_band_top_eV": {"+1": -3.15, "0": 0.17}, "formation_energy_with_fermi_level_in_mid_gap_eV": -1.49, "growth_for_these_energies": {"favours_the_defect": "most", "chemical_potentials_from_elements_at_0_K_eV": {"F": -5.4, "O": -4.84}, "in_equilibrium_with": ["solid BaF₂ from the Materials Project", "solid TiO from the Materials Project"]}}, "ground_state": {"method": "r²SCAN", "program": "our DFT code", "energy_above_hull_meV_per_atom": 0, "magnetic_order": "none"}, "notes_on_the_results": {"notes": ["By its imaginary polar vibration the perfect crystal would distort at 0 K, and these numbers are for the undistorted form.", "Charges from +1 to −1 were calculated, in a supercell of 60 atoms whose images lie 9.8 Å apart. There, at one mean-value k-point, away from Γ, VASP relaxed 13 defect structures with PBEsol, and then, with r²SCAN, the best at each charge that the defect held. A relaxation stops, often at its first step in the second functional, once it is predicted to gain under 4 meV more in the first or 8 meV in the second, and that gain is counted. One that runs out of steps may have up to 50 meV left. The size correction (after Kumagai and Oba) uses a static permittivity taken as 21 to over 200 by axis. In our DFT code's perturbation theory with r²SCAN a polar vibration is imaginary, at 129i cm⁻¹, so the crystal has no static permittivity of its own, and that vibration is taken as real and very soft. Each of two sites of O had its own search through the charges. The numbers here are for the site O1, on which the defect costs least in r²SCAN, to within 0.05 eV, at a charge of +1.", "Aligned by the mean electrostatic potential, HSE06's valence-band top lies 0.71 eV below r²SCAN's, and its conduction-band bottom 0.42 eV above r²SCAN's, whose gap is 2.18 eV with the supercell's settings. Unless it is said below, a deep level stays put while those edges move, so its depth changes by that edge's shift.", "With r²SCAN, VASP also relaxed the states that are stable or nearly so in a larger supercell, of 130 atoms whose images lie 12.6 Å apart, and corrected them likewise. That changed their energies by +0.06 eV at +1. The results include those changes, while the structures and any other state's energy are the first cell's. Counting from the valence-band top, the first cell alone gave (+1/0) shallow, under 0.01 eV from the conduction-band bottom by a hydrogen-like model.", "The level (+1/0) is shallow: no deeper state of its electron was found by a search that began in PBEsol, and a hydrogen-like model with a calculated band mass of 0.67 free-electron masses binds it by under 0.01 eV.", "At a charge of +1, it has 2 Ti at 2.24 to 2.27 Å and 4 Ba at 2.78 to 2.82 Å, where O had 2 Ti at 1.82 to 2.29 Å and 4 Ba at 2.81 Å.", "At a charge of −1 the extra electrons spread widely from each of the search's usual starting structures that settled in PBEsol, whose conduction band lies too low. So two distorted starting structures were relaxed again at a k-point where that band lies 0.16 eV higher. None gave a settled structure with those electrons localised in the gap. A DX centre isn't ruled out.", "The levels on the other site are only for information, and are from r²SCAN's energies in the first supercell, counted from HSE06's valence-band top. On O2 it costs 0.08 eV more in mid-gap, and has (+1/0) shallow, under 0.01 eV from the conduction-band bottom by a hydrogen-like model.", "F₂ and O₂ are taken as no richer than at 1000 K and 1 bar, and all else is at 0 K. With the Fermi level less than 3.15 eV above the valence-band top its energy is below zero, so it would form until it had pushed the Fermi level back.", "Another form of this crystal is 2 meV per atom lower, so this one may be unstable to a distortion that this supercell can't hold."]}, "run_times": {"this_property": ["Our DFT code, r²SCAN single point (5 atoms, 128 k-points): 5 s on 4 vCPUs (AMD EPYC).", "Our DFT code, HSE06 single point (5 atoms, 128 k-points): 11 s on 16 vCPUs (AMD EPYC).", "Our DFT code, r²SCAN single point with band energies (5 atoms, 250 k-points, bands at 4 k-points): 5 s on 4 vCPUs (AMD EPYC).", "Our DFT code, r²SCAN DFPT Γ-point phonons, permittivity and Born charges with their ground state (5 atoms, 250 k-points, further k-points of its own for the field's response): 31 s on 4 vCPUs (Intel Xeon).", "pydefect, finite-size charge corrections, 19 runs: 2 to 3 s each on 4 vCPUs (AMD EPYC), summing to 47 s.", "Its runs, timed or not, include those on the perfect crystal, and any on an element, but not those behind its hull of competing phases."]}}